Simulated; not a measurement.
{"formula": "NaInOS", "space_group": "Pmc2_1", "property": "spin–orbit splittings at the band edges", "method": {"name": "r²SCAN with spin–orbit coupling", "program": "our DFT code", "known_error": "In our tests on 11 semiconductors with no atom heavier than tellurium, r²SCAN's split-off energies were typically 5% under the measured ones (in Carrier and Wei, arXiv:cond-mat/0403409), while its gaps are usually too narrow, and its spin splittings have had only one test against measurement (Sakano et al., arXiv:1205.3005)."}, "notes": ["The bands, and so the gap, were made self-consistent with spin–orbit coupling, with no atom moved.", "The remaining notes are on the crystal's structure and ground state.", "The gap of an oxide of Zn, Cd, In or tetravalent Sn in r²SCAN is often half the real one."], "values": {"r²SCAN_gap_without_the_coupling_eV": 2.46, "r²SCAN_gap_with_the_coupling_eV": 2.46, "valence_top_at": "Γ", "conduction_bottom_at": "Γ", "valence_spin_splitting_meV": 0, "valence_spin_splitting_coefficient_α_eV_Å": "under 0.05", "conduction_spin_splitting_meV": 0, "conduction_spin_splitting_coefficient_α_eV_Å": "under 0.05"}, "structure": {"cell": {"a": 3.938, "b": 7.309, "c": 5.914}, "sites": [["Na", "2a", 0, 0.2054, 0], ["In", "2b", 0.5, 0.371, 0.4203], ["O", "2b", 0.5, 0.3764, 0.0701], ["S", "2a", 0, 0.1871, 0.5243]], "relaxed_in": "r²SCAN", "starting_structure": "a calculated one from the Open Quantum Materials Database"}, "ground_state": {"method": "r²SCAN", "program": "our DFT code", "energy_above_hull_meV_per_atom": 82, "magnetic_order": "none"}, "repeats": [{"of": "a study of the band edges with spin–orbit coupling", "report": ["VASP calculated the crystal again in r²SCAN with spin–orbit coupling, self-consistently and with no atom moved. VASP's levels were taken at the k-points of our DFT code's edges. The bands without the coupling are our DFT code's, and so is the finding of which levels have opposed spins.", "Band gap with the coupling: 2.46 eV, direct, at Γ.", "Without the coupling, the valence edge at Γ has three levels within 233 meV. With it, the second pair of levels there lies 140 meV lower than the first, and the third 243 meV lower. The closest fit to one threefold level has a split-off energy of 56 meV. That doesn't count as a value, since unrelated levels can fit an energy so far under their spread by chance.", "Without the coupling, the conduction edge isn't a threefold level that lies clear of the other bands, so it gets no split-off energy.", "Spins at the valence edge: the band's two branches lie within 1 meV of each other. Near Γ they have no splitting that is linear in k, or one with a coefficient under 0.05 eV Å. The fit gives about 0.041, which is too small for this tool to resolve.", "Spins at the conduction edge: the band's two branches lie within 1 meV of each other. Near Γ they have no splitting that is linear in k, or one with a coefficient under 0.05 eV Å. The fit gives about 0.013, which is too small for this tool to resolve."]}], "notes_on_the_results": {"notes": ["Without the coupling, the valence edge at Γ has three levels within 233 meV. With it, the second pair of levels there lies 136 meV lower than the first, and the third 240 meV lower. The closest fit to one threefold level has a split-off energy of 50 meV. That doesn't count as a value, since unrelated levels can fit an energy so far under their spread by chance.", "Without the coupling, the conduction edge isn't a threefold level that lies clear of the other bands, so it gets no split-off energy.", "Spins at the valence edge: the band's two branches lie within 1 meV of each other. Near Γ they have no splitting that is linear in k, or one with a coefficient under 0.05 eV Å. The fit gives about 0.047, which is too small to be resolved here.", "Spins at the conduction edge: the band's two branches lie within 1 meV of each other. Near Γ they have no splitting that is linear in k, or one with a coefficient under 0.05 eV Å. The fit gives about 0.014, which is too small to be resolved here."]}, "run_times": {"this_property": ["Our DFT code, r²SCAN+SOC single point with band energies (8 atoms, 48 k-points, with a search for the band edges over many further k-points): 28 s on 16 vCPUs (Intel Xeon)."]}}